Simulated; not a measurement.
{"formula": "CaZn3Ga2", "space_group": "Immm", "property": "plasma frequency and Fermi velocity", "method": {"name": "r²SCAN", "program": "The DFT code and BoltzTraP2 26.3.1", "known_error": "In our tests on 28 metals, its plasma frequencies missed the measured ones by 13% in the median and were mostly too high, most of all in the magnets Fe and FeSn, at 1.7 and 2.6 times the measured."}, "notes": ["BoltzTraP2 interpolated the bands from 1110 irreducible k-points. The sums over the Fermi surface are at 300 K, without spin–orbit coupling. The plasma frequency is Drude's, unscreened. All electrons are taken to have one mean free path λ, which isn't calculated. Correlations that make electrons heavier are left out."], "structure": {"cell": {"a": 4.318, "b": 7.569, "c": 13.423}, "sites": [["Ca", "4i", 0, 0, 0.1362], ["Zn", "4g", 0, 0.338, 0], ["Zn", "8l", 0, 0.1943, 0.331], ["Ga", "4h", 0, 0.3353, 0.5], ["Ga", "4j", 0.5, 0, 0.3146]], "relaxed_in": "r²SCAN", "starting_structure": "a calculated one from the Alexandria database"}, "values": {"plasma_frequency_eV": 4.43, "rms_fermi_velocity_1e5_m_per_s": 7.79, "resistivity_times_mean_free_path_1e-16_ohm_m2": 20.4, "lowest_plasma_frequency_eV": 3.99, "highest_plasma_frequency_eV": 5.12, "resistivity_times_mean_free_path_along_best_axis_1e-16_ohm_m2": 15.1, "resistivity_times_mean_free_path_along_worst_axis_1e-16_ohm_m2": 25.3}, "ground_state": {"method": "r²SCAN", "program": "dft", "energy_above_hull_meV_per_atom": 101, "magnetic_order": "none"}, "notes_on_the_results": {"notes": ["The plasma frequency is 5.12 eV along a, 4.09 along b and 3.99 along c, with a root mean square of 4.43. On their own k-mesh, these sums have 0.23 states per eV and atom at the Fermi level.", "The resistivity times λ is 15.1 × 10⁻¹⁶ Ω m² along a, 24.5 along b and 25.3 along c, with a harmonic mean of 20.4."]}, "run_times": {"this_property": ["r²SCAN single point with band energies, 7 runs (12 atoms, 243 k-points): from 5 s (bands at 64 k-points) to 51 s (bands at 1,110 k-points) on 16 vCPUs, summing to 3.1 min.", "BoltzTraP2, band interpolation and Boltzmann transport, 4 runs (12 atoms, 7 bands): from 6 s (64 irreducible k-points) to 11 s (403 irreducible k-points) on 4 vCPUs (AMD EPYC), summing to 34 s.", "Together these used 52 vCPU-minutes."]}}